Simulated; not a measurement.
{"film": "amorphous In–Ga–Zn oxide (In:Ga:Zn = 1:3:6)", "defect": "an added O₂ molecule", "series": "O₂ molecules in amorphous In–Ga–Zn oxide (In:Ga:Zn = 1:3:6), from site to site", "method": "Plane-wave PAW DFT in our DFT code, at the one k-point (¼, ¼, ¼) and at the film's own fixed lattice. r²SCAN found the structures, with the middle of a smooth cutoff at 330 eV in the searches and then at 540 eV. HSE06, DD-PBE0 and HISS are single points at those structures, at 510 eV. DD-PBE0 has 1/ε∞ = 0.288 of exact exchange, by the film's calculated ε∞, and HISS is a double range-separated hybrid. An even number of electrons was relaxed without spin, and then tested for a lower magnetic state in r²SCAN, but not in the hybrids. \"HSE06, relaxed\" is no single point, but has each structure converged again in HSE06. At each charge DFT relaxed starting structures about the site. Where a first round of those gave a form of the wanted sort, with an even number of electrons, a learned potential proposed more. The lowest form of that sort was taken, which needn't be the lowest in the cell. Where hops were searched, it then settled, step by step, into any lower minimum that it reaches with its charge kept, either over less than 0.2 eV or, if that minimum is no hop away, by a way no higher than its lowest hop. The film wasn't annealed about it. The two added O stay bonded: as a molecule at 0, a superoxide at −1 and a peroxide at −2. Unlike other even forms, the molecule was relaxed with spin, as a triplet, and has to keep at least 1.4 of its spin of 2 on its own atoms. Two separate added O may lie lower, and so may the charge −4, as two oxide ions. The first starts lay within about 3.5 Å of the chosen O, and were followed wherever they relaxed to. No dispersion correction was added, which would lower a molecule's energy in the film. Its turning and rattling are treated as harmonic vibrations, which is crude in a wide void. A formation energy has the Fermi level at the same method's conduction edge, counts O from ½O₂ at rest, and has Kumagai and Oba's correction for a charge's images. A level (q/q′) is the Fermi level at which those charges' lowest forms tie. Unless they say otherwise, levels are counted from the same method's conduction edge in the perfect cell, with its atoms at rest, so a positive one is in the band. The valence edge is that cell's highest filled level, and a level under it means that the holes would rather be in the band. Two charges' forms may lie at different places, and what is calculated from both then includes the energy of that move. The edges are from a 2×2×2 mesh through Γ. Electrons that spread over more than a quarter of the atoms are the band's, and give no value. Atoms' charges and spins, lengths and harmonic wavenumbers are r²SCAN's, the last with all but the defect's own atoms held. A free energy adds the ideal gases, those atoms' modes and an O₂'s spin states, less the chosen O's three modes for each O of the film that those atoms include or replace, and no other change in the film's vibrations or edges. To see whether the glass itself had relaxed, each of r²SCAN's forms was undone and relaxed, which can miss a gain. A form one hop away wasn't, and may include one. It's the end of a hop that was recorded, and others may end lower. In, Ga and Zn count as bonded to O, F or N within 2.65, 2.35 and 2.5 Å, and to Cl within 0.35 more. Two anions are bonded within 2.1 Å, or 2.3 with Cl. A metal's count of O leaves out an added O₂. Its bond to O is broken or made if it passes that length by 0.15 Å on both sides. Coordinates are in Å from the middle of the defect's anions, or from the O that has most of a lone hole, as are a form's distances to the chosen site and to other forms. The film's change leaves out any atom that is added or taken out, with its bonds.", "film's_making": "The film is modelled by 8 cubic, periodic and stoichiometric cells of 154 atoms, with no surface and no hydrogen of their own. A learned potential cooled each from a melt, at 10 K/ps from 1,900 to 700 K, at no pressure. r²SCAN relaxed the cells to zero pressure, though a cube keeps a shear stress of about 1 GPa, and aged them: it put a vacancy (neutral, and +2) or a proton at each O, or a hydride beside each metal atom, relaxed, undid that and relaxed again, and kept any form that was over 0.04 eV lower with no O–O or metal–metal bond. A wider search can still find lower ones. A sputtered or ALD film isn't made so, and its structure may differ.", "known_errors": "At 30 sites of ten such defects in three compositions, r²SCAN's search was repeated with up to twice the starts and other random shakes. Of their 55 forms, 51 kept their energy within 0.05 eV. The other four differed by 0.3 to 0.5 eV (20 to 35% of r²SCAN's mean gap), two each way, so a search can miss a lower form. In cells four times as large, relaxed again in r²SCAN at the lower cutoff and with no new search, 55 formation energies moved by 0.13 eV, and 39 levels by 0.12 (root mean squares; both about 9% of that gap). Those of charged added O, of two holes and of two trapped electrons moved by up to 0.5. At the same structures, 16 r²SCAN levels differed in VASP by 0.04 eV, and 47 formation energies by 0.08 (root mean squares; 3 and 6% of that gap). From each method's conduction edge, 27 two-electron levels of added O, and of N, F or Cl in an O's place, lay on average 0.60 eV higher in r²SCAN than in the RPA with G₀W₀'s edge, and 0.42 higher in HSE06 (20 and 14% of G₀W₀'s gap). DD-PBE0's and HISS's differed from the RPA's by 2 and 4% of it (root mean squares).", "lab_check": "No energy or level of this defect in an amorphous film was compared with a measurement, so those and their trends with composition are unchecked. We found no sound measured energy of a peroxide of In, Ga or Zn. In crystals, the enthalpies of making Li₂O₂, SrO₂ and BaO₂ from their metals' oxides and O₂ were compared with measured ones, at 298 K and with r²SCAN's harmonic modes. HSE06's were too high by 0.29 eV for each added O (a root mean square; 49% of their size), which misses our bar of 0.2 eV, DD-PBE0's by 49%, HISS's by 41% and r²SCAN's by 27%. HSE06's changes between metals were off by 17% of the measured changes, within our bar of 50%. HSE06's gap of amorphous InGaZnO₄ is 21% under measured ones, and DD-PBE0's and HISS's are 8 to 9% over.", "cell": {"atoms": "In7 Ga21 Zn42 O84", "side_Å": 12.53, "film's_density_g/cm³": 5.44}, "site": "cell 3, site 89, an O that was chosen beside its cell's widest void", "cell's_gap_eV": {"r²SCAN": 1.51, "HSE06": 2.72, "DD-PBE0": 3.8, "HISS": 3.64, "HSE06, relaxed": 2.77}, "calculated_static_permittivity_in_the_correction": 11.7, "charges": [{"charge": "0", "starting_structures": "28", "it_is": "a triplet O₂ molecule", "bonds": ["O–O at 1.206 Å"], "its_anions": [{"atom": "O", "its_metals_(and_how_many_O_each_has)": "none", "Bader_charge_e": -0.04, "spin": 0.95}, {"atom": "O", "its_metals_(and_how_many_O_each_has)": "none", "Bader_charge_e": -0.04, "spin": 0.95}], "from_the_chosen_site_Å": 2.85, "film's_change": {"furthest_move": "Zn by 0.19 Å"}, "atoms_within_3.5_Å_xyz": "O -0.56 -0.23 0.04; O 0.56 0.23 -0.04; O -0.65 1.52 2.38; Zn 0.78 -1.38 -2.45; O -0.29 2.68 -1.19; O 1.29 -2.64 0.42; Zn 0.48 1.67 -2.59; O 0.59 -1.14 2.86; Zn -2.39 1.54 1.45; O -0.05 0.05 -3.27; Zn 2.88 -1.59 0.02; Ga 0.28 -2.70 1.93; O 2.53 -1.37 -1.83; O -3.01 1.66 -0.40; O 3.25 -0.14 1.27", "its_own_atoms'_wavenumbers_cm⁻¹": [1589, 155, 122, 112, 87, 57], "formation_energy_eV": {"r²SCAN": 0.03, "HSE06": 0.39, "DD-PBE0": 0.37, "HISS": 0.31, "HSE06, relaxed": 0.39}, "to_add_for_a_free_energy_eV": {"against": "0.2 bar of O₂", "100 °C": 0.57, "250 °C": 0.78}}, {"charge": "−1", "starting_structures": "14", "it_is": "a superoxide ion", "bonds": ["O–O at 1.327 Å"], "its_anions": [{"atom": "O", "its_metals_(and_how_many_O_each_has)": "Ga at 2.17 Å (4 O), Ga at 2.29 Å (4 O)", "Bader_charge_e": -0.44, "spin": 0.43}, {"atom": "O", "its_metals_(and_how_many_O_each_has)": "Zn at 2.01 Å (4 O)", "Bader_charge_e": -0.39, "spin": 0.44}], "from_the_chosen_site_Å": 3.24, "film's_change": {"furthest_move": "O by 0.66 Å", "move_over_0.5_Å": "1 O", "bonds_broken": "1 Zn–O", "bonds_made": "1 Ga–O and 2 Zn–O"}, "atoms_within_3.5_Å_xyz": "O -0.19 -0.05 -0.63; O 0.19 0.05 0.63; Zn -0.24 -1.59 1.73; Ga -2.34 -0.28 -0.88; Ga 1.41 -0.79 -2.08; O 2.58 -0.63 -0.65; O -2.28 -1.54 0.42; O -2.50 1.51 -0.36; O 0.96 -2.80 0.64; O 1.48 2.63 0.30; Zn 2.72 1.35 -0.15; O 0.22 -2.12 -2.41; Zn -1.85 2.53 1.08; O -1.94 -0.24 -2.67; O 1.12 0.84 -3.06; O 0.69 -0.56 3.25", "its_own_atoms'_wavenumbers_cm⁻¹": [1156, 418, 319, 258, 211, 185], "highest_filled_Kohn–Sham_level,_where_it's_over_the_valence_edge_and_lies_at_the_defect,_from_the_conduction_edge_eV": {"r²SCAN": -0.98, "HSE06": -2.31, "DD-PBE0": -3.42, "HISS": -3.38, "HSE06, relaxed": -2.04}, "formation_energy_eV": {"r²SCAN": -0.13, "HSE06": 0.09, "DD-PBE0": -0.38, "HISS": -0.38, "HSE06, relaxed": 0.05}, "of_which_the_images'_correction_in_r²SCAN_eV": 0.09, "to_add_for_a_free_energy_eV": {"against": "0.2 bar of O₂", "100 °C": 0.72}}, {"charge": "−2", "starting_structures": "40", "it_is": "a peroxide ion", "bonds": ["O–O at 1.481 Å"], "its_anions": [{"atom": "O", "its_metals_(and_how_many_O_each_has)": "Zn at 1.99 Å (4 O), Zn at 2.20 Å (3 O)", "Bader_charge_e": -0.68}, {"atom": "O", "its_metals_(and_how_many_O_each_has)": "Ga at 2.02 Å (4 O), Ga at 2.07 Å (4 O)", "Bader_charge_e": -0.75}], "from_the_chosen_site_Å": 3.4, "film's_change": {"furthest_move": "Zn by 0.89 Å", "move_over_0.5_Å": "2 Zn and 2 O", "bonds_broken": "3 Zn–O", "bonds_made": "1 Ga–O and 3 Zn–O"}, "its_own_atoms'_wavenumbers_cm⁻¹": [874, 501, 383, 302, 269, 232], "highest_filled_Kohn–Sham_level,_where_it's_over_the_valence_edge_and_lies_at_the_defect,_from_the_conduction_edge_eV": {"r²SCAN": -0.72, "HSE06": -1.92, "DD-PBE0": -3.02, "HISS": -2.93, "HSE06, relaxed": -1.81}, "formation_energy_eV": {"r²SCAN": -0.62, "HSE06": -0.63, "DD-PBE0": -1.53, "HISS": -1.42, "HSE06, relaxed": -0.68}, "of_which_the_images'_correction_in_r²SCAN_eV": 0.39, "to_add_for_a_free_energy_eV": {"against": "0.2 bar of O₂", "100 °C": 0.76}}], "between_the_charges'_forms_in_r²SCAN_Å": {"0 and −1": 6.1, "0 and −2": 6.2, "−1 and −2": 0.3}, "levels_from_the_conduction_edge_eV": {"(0/−2)": {"r²SCAN": -0.32, "HSE06": -0.51, "DD-PBE0": -0.95, "HISS": -0.86, "HSE06, relaxed": -0.54}, "(0/−1)": {"r²SCAN": -0.16, "HSE06": -0.3, "DD-PBE0": -0.75, "HISS": -0.68, "HSE06, relaxed": -0.34}, "(−1/−2)": {"r²SCAN": -0.49, "HSE06": -0.72, "DD-PBE0": -1.14, "HISS": -1.05, "HSE06, relaxed": -0.73}}, "correlation_energy_U,_the_second_electron's_level_less_the_first's_eV": {"r²SCAN": -0.34, "HSE06": -0.41, "DD-PBE0": -0.39, "HISS": -0.36, "HSE06, relaxed": -0.39}, "stablest_of_these_charges_at_the_conduction_edge,_before_any_hop": {"r²SCAN": "−2", "HSE06": "−2", "DD-PBE0": "−2", "HISS": "−2", "HSE06, relaxed": "−2"}, "those_methods_agree_on_it": true, "note_on_the_runs": "A run of rough relaxations has up to four, with the time of all and the steps of the longest.", "run_times": ["rough r²SCAN relaxations of a search, in our DFT code, 8 runs (154 to 156 atoms): 47 to 1,663 s each on 8 vCPUs (AMD EPYC, AMD EPYC 9755).", "rough r²SCAN relaxations of a search, in our DFT code, 28 runs (154 to 156 atoms): 65 to 1,316 s each on 4 vCPUs (AMD EPYC, Intel Xeon).", "relaxations with a learned potential, and not DFT, 2 runs (156 atoms): 4 to 6 s each on one shared H100.", "r²SCAN relaxation and single point, in our DFT code (156 atoms): 481 s on 16 vCPUs (AMD EPYC).", "single points in HSE06, DD-PBE0, HISS, with the search for lower states, in our DFT code, 3 runs (156 atoms): 49 to 154 s each on one H100.", "HSE06 relaxation and single point, in our DFT code, 3 runs (156 atoms): 20 to 55 s each on one H100.", "r²SCAN force constants by finite differences, in our DFT code, 4 runs (154 to 156 atoms): 262 to 1,565 s each on 8 vCPUs (AMD EPYC 9755).", "r²SCAN relaxation and single point, in our DFT code, 2 runs (156 atoms): 175 to 438 s each on 8 vCPUs (AMD EPYC, AMD EPYC 9755).", "the molecule O₂ in each method, in our DFT code (2 atoms): 270 s on 8 vCPUs (AMD EPYC).", "r²SCAN relaxation and single point, in our DFT code (154 atoms): 11 s on one H200.", "single points in HSE06, DD-PBE0, HISS, with the search for lower states, in our DFT code (154 atoms): 47 s on one H200.", "HSE06 relaxation and single point, in our DFT code (154 atoms): 19 s on one H200.", "single points in r²SCAN, HSE06, DD-PBE0, HISS, with the search for lower states, in our DFT code (154 atoms): 92 s on one H200.", "single points in HSE06, with the search for lower states, in our DFT code (154 atoms): 34 s on one H200."]}